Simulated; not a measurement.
{"formula": "ZnAs2", "space_group": "I4_122", "property": "dielectric response", "method": {"name": "r²SCAN perturbation theory, at 0 K", "program": "dft", "known_error": "In our tests against measurements, in r²SCAN, electronic permittivities of main-group and closed-shell compounds were typically 4% too high (65 crystals), and static ones under 20 were 4% off (85, mostly measured at room temperature)."}, "notes": ["In our tests on crystals that have gaps under 1.5 eV and no Pb or Bi, the electronic permittivity was up to 40% off.", "The indices and the reflectance, at normal incidence, hold well below the gap and above the vibrations, and the polarisability is by Clausius and Mossotti's relation. A single permittivity is a mean over directions, and the single index and the reflectance follow from the mean electronic permittivity. The principal indices are listed lowest first, and the birefringence is their spread.", "Tensors have x along a and y in the plane of a and b, and a Born tensor is that of the atom at its site's listed position, with a row for each direction of the field.", "The listed frequencies are harmonic, at Γ and transverse, with each degenerate set given once. Stability away from Γ wasn't calculated.", "The static permittivity is for a cell that keeps its shape, so it leaves out any part from a piezoelectric strain."], "caution": "Some of these results are doubtful; see the notes after them.", "structure": {"cell": {"a": 7.655, "c": 4.396}, "sites": [["Zn", "4a", 0, 0, 0], ["As", "8f", 0.4504, 0.25, 0.125]], "relaxed_in": "r²SCAN", "starting_structure": "a calculated one from the Alexandria database"}, "values": {"static_permittivity": 19.9, "electronic_permittivity": 14.3, "ionic_permittivity": 5.63, "refractive_index": 3.78, "principal_refractive_indices": [3.721, 3.721, 3.894], "birefringence": 0.173, "reflectance_below_the_gap": 0.338, "electronic_polarisability_Å3_per_formula_unit": 12.5, "static_permittivity_tensor": [[19.7, 0, 0], [0, 19.7, 0], [0, 0, 20.3]], "electronic_permittivity_tensor": [[13.8, 0, 0], [0, 13.8, 0], [0, 0, 15.2]], "born_charges_e": [{"site": "Zn", "mean": 2.44, "tensor": [[2.21, 1.3, 0], [1.3, 2.21, 0], [0, 0, 2.9]]}, {"site": "As", "mean": -1.22, "tensor": [[-0.67, 0, 0], [0, -1.54, -0.83], [0, -0.89, -1.45]]}], "infrared_active_frequencies_cm-1": [74, 103, 145, 194, 195, 248], "permittivity_that_each_adds": [1.72, 0.45, 1.17, 1.27, 0.93, 0.09], "other_optical_frequencies_cm-1": [128, 155, 186, 229, 267], "highest_polar_longitudinal_frequency_cm-1": 250}, "measured": ["Measured on ZnAs2 (P21/c): static permittivity 15."], "ground_state": {"method": "r²SCAN", "program": "dft", "energy_above_hull_meV_per_atom": 82, "magnetic_order": "none"}, "notes_on_the_results": {"notes": ["The k-mesh may be coarse for the vibrations. It wasn't refined further, since a small error in their forces would change the static permittivity by under 4%.", "The least direct gap is only 1.10 eV in r²SCAN, whose gaps are usually too narrow, so the electronic permittivity and the figures that grow with it may be too large. In our tests r²SCAN's ε∞ was 7% above measurement in GaAs, but 29% in Cu₂O, whose band edge has d states.", "Of the 5.63 that the ions add to the mean permittivity, 1.72 comes from the vibration at 74 cm⁻¹ (kinetic energy 67% Zn and 33% As), 1.27 from that at 194 cm⁻¹ (55% As and 45% Zn) and 1.17 from that at 145 cm⁻¹ (84% Zn and 16% As). The polar vibrations' mean frequency, weighted by what each adds and taken over inverse squares, is 109 cm⁻¹.", "The lowest optical vibration's kinetic energy is 67% Zn and 33% As, and the highest one's 100% As.", "The remaining notes are on the crystal's structure and ground state.", "The crystal lies 82 meV per atom above another structure of this formula, a measured one (COD 2106677) in space group P2_1/c.", "At its size, the gap in r²SCAN is typically 20 to 40% too narrow, by our tests, and can be under half the real one."]}, "run_times": {"this_property": ["r²SCAN DFPT Γ-point phonons, permittivity and Born charges with their ground state (6 atoms, 160 k-points, 360-point k-mesh for the density and further k-points of its own for the field's response): 3.0 min on 16 vCPUs (Intel Xeon)."]}}